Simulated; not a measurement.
{"material": "amorphous Sc₀.₇Hf₀.₃O₁.₄₁N₀.₁₆ on GaN", "family": "amorphous insulators on GaN and silicon carbide", "design": {"channel": "GaN", "host": "Sc", "guest": "Hf", "share": 0.3, "nitrogen": 0.1}, "what": "one cell of amorphous Sc₀.₇Hf₀.₃O₁.₄₁N₀.₁₆", "formula": "Hf12Sc28N6O57", "method": "Quenched from the melt with the learned potential PET-MAD, which also gave the vibrations, and relaxed with its cell in r²SCAN (our DFT code). The gap with vibrations is from one snapshot, so its difference from the gap at rest is noisy. A gap is at Γ. It passes over one filled level for every 20 anions, and up to as many empty ones that are spread over fewer than ten atoms. The optical permittivity is from r²SCAN in VASP.", "check_against_measurements": {"summary": "Barriers for holes were compared with 18 photoemission values from three groups, mostly of simple oxides on GaN. A change of insulator within one group's values was 0.63 eV off, against 1.03 eV for predicting no change, but among the metal oxides alone it was hardly better than predicting no change. Barriers for electrons failed the same check (1.6 eV off, no better than no change), and oxynitrides, the interface's own dipole and the other properties are unchecked.", "properties": {"barrier for holes": {"bar": "missed, with an error in a change of 0.63 eV, where 0.5 was allowed and predicting no change gives 1.03", "least_change_taken_as_resolved": "0.65 eV"}}, "failed": {"barrier for electrons": "an error in a change of 1.63 eV, against a bar of 0.50 and 1.60 for predicting no change"}}, "known_limit": "Against 12 measured cases on GaN and SiC, ten of this method's conduction edges were within about 0.8 eV, as often high as low. MgO's was about 3 eV too low, and that of an oxide of Al and Ti 1.5 eV too high. So a change in the barrier for electrons between insulators was no better than predicting none.", "caveats": ["By our own rule, a cell is partly crystallised if its cations' strongest Bragg peak is over half a perfect crystal's. Glassy ones have 0.15 to 0.4 of it, and some lie between.", "The hybrid's gaps of these glasses can miss those of real films by about 2 eV either way. Silica's is 9.9 eV against a measured 8.9 (Afanas'ev and Stesmans, 2000), and MgO's barriers on GaN are 2.3 eV for holes and 0.1 for electrons, against a measured 1.2 and 2.8 (Supardan and colleagues, 2019)."], "quench_ps": 14.1, "partly_crystallised": false, "gap_ev": {"r2scan": 3.668, "hse06": 4.643, "dielectric_dependent_pbe0": 5.22, "dielectric_dependent_pbe0_with_vibrations": 4.692}, "cations": {"Hf": {"anions_around": 6.167, "median_bond_angstrom": 2.108}, "Sc": {"anions_around": 5.786, "median_bond_angstrom": 2.114}}, "largest_force_left_ev_angstrom": 0.052, "structure_from_learned_potential": {"lattice_angstrom": [[11.008, 0.0, 0.0], [0.0, 11.008, 0.0], [0.0, 0.0, 11.008]], "sites_fractional": [["Hf", 0.0618, 0.4015, 0.9887], ["Hf", 0.9869, 0.2036, 0.4055], ["O", 0.0541, 0.3876, 0.1731], ["Sc", 0.786, 0.0674, 0.6411], ["O", 0.2614, 0.819, 0.9852], ["O", 0.1284, 0.7305, 0.7697], ["O", 0.7108, 0.037, 0.9977], ["Sc", 0.9732, 0.8231, 0.7031], ["O", 0.6746, 0.8123, 0.3196], ["N", 0.4956, 0.8635, 0.1274], ["Hf", 0.5975, 0.7061, 0.1756], ["O", 0.9514, 0.3685, 0.4689], ["Sc", 0.835, 0.9009, 0.9536], ["O", 0.1547, 0.0021, 0.7989], ["Sc", 0.2254, 0.1395, 0.6819], ["Sc", 0.5551, 0.2316, 0.0419], ["Sc", 0.1602, 0.7959, 0.4114], ["Sc", 0.835, 0.9112, 0.3865], ["O", 0.4698, 0.9602, 0.3682], ["O", 0.9364, 0.763, 0.8915], ["Hf", 0.5731, 0.0155, 0.8562], ["O", 0.2378, 0.0541, 0.1003], ["Sc", 0.2545, 0.3713, 0.5356], ["O", 0.0066, 0.4662, 0.8012], ["O", 0.5917, 0.1703, 0.4851], ["Sc", 0.0048, 0.3431, 0.6581], ["O", 0.3811, 0.2462, 0.5861], ["O", 0.6588, 0.84, 0.8626], ["O", 0.5675, 0.1239, 0.2088], ["N", 0.4517, 0.6665, 0.2881], ["O", 0.2483, 0.5962, 0.1494], ["Hf", 0.2972, 0.0163, 0.9238], ["O", 0.0532, 0.1379, 0.2447], ["Sc", 0.7639, 0.4224, 0.2202], ["O", 0.867, 0.2168, 0.7278], ["Sc", 0.4617, 0.7522, 0.8831], ["Sc", 0.8806, 0.5861, 0.8398], ["Sc", 0.1914, 0.5548, 0.7487], ["O", 0.9415, 0.255, 0.9688], ["O", 0.127, 0.474, 0.6008], ["N", 0.6077, 0.1999, 0.8424], ["Sc", 0.2206, 0.2706, 0.2057], ["Sc", 0.5395, 0.3459, 0.488], ["N", 0.38, 0.3911, 0.1962], ["O", 0.8538, 0.2663, 0.2762], ["O", 0.7539, 0.4623, 0.8606], ["Sc", 0.4601, 0.2964, 0.7672], ["O", 0.851, 0.1018, 0.4687], ["O", 0.3417, 0.1666, 0.8203], ["O", 0.1972, 0.379, 0.3619], ["O", 0.3072, 0.0051, 0.5886], ["O", 0.7624, 0.8052, 0.0984], ["Sc", 0.0006, 0.1148, 0.8506], ["O", 0.2227, 0.3207, 0.0212], ["Sc", 0.4896, 0.7909, 0.4206], ["Sc", 0.608, 0.5253, 0.9503], ["O", 0.8821, 0.5581, 0.2771], ["O", 0.8371, 0.6895, 0.6938], ["O", 0.8142, 0.8842, 0.5691], ["Sc", 0.6606, 0.9617, 0.1569], ["O", 0.5787, 0.6306, 0.793], ["O", 0.1022, 0.8518, 0.5768], ["Hf", 0.2672, 0.8438, 0.6743], ["O", 0.2534, 0.8765, 0.2575], ["O", 0.7977, 0.037, 0.2488], ["O", 0.8885, 0.9792, 0.7785], ["O", 0.4032, 0.4835, 0.4812], ["O", 0.6322, 0.9813, 0.6803], ["Hf", 0.3248, 0.5255, 0.3104], ["Sc", 0.4161, 0.0933, 0.4753], ["Sc", 0.8945, 0.1627, 0.1275], ["Sc", 0.8919, 0.6746, 0.1394], ["O", 0.3241, 0.772, 0.5139], ["O", 0.3289, 0.1519, 0.3203], ["O", 0.0391, 0.7822, 0.1187], ["O", 0.9647, 0.5647, 0.0136], ["N", 0.4689, 0.6306, 0.0302], ["O", 0.0045, 0.8852, 0.338], ["O", 0.4545, 0.0776, 0.0135], ["O", 0.5716, 0.4146, 0.6495], ["O", 0.1045, 0.2448, 0.7788], ["Sc", 0.0876, 0.9533, 0.1764], ["Hf", 0.6876, 0.7938, 0.6819], ["Hf", 0.4711, 0.5693, 0.6507], ["Sc", 0.6959, 0.1792, 0.3376], ["O", 0.1564, 0.6199, 0.3712], ["O", 0.485, 0.3858, 0.9437], ["O", 0.7217, 0.3013, 0.0707], ["O", 0.3421, 0.4482, 0.72], ["N", 0.4109, 0.9181, 0.8142], ["O", 0.6463, 0.3647, 0.3426], ["Hf", 0.3379, 0.7549, 0.1421], ["Hf", 0.3429, 0.4702, 0.0363], ["O", 0.9711, 0.0187, 0.0268], ["O", 0.1928, 0.5385, 0.9316], ["Hf", 0.3974, 0.0263, 0.2042], ["Sc", 0.1054, 0.7113, 0.9641], ["Sc", 0.7698, 0.2858, 0.8753], ["Sc", 0.036, 0.4834, 0.343], ["O", 0.5695, 0.7139, 0.5688], ["O", 0.7048, 0.5655, 0.1092], ["O", 0.3515, 0.6827, 0.7429], ["O", 0.1176, 0.2153, 0.5421]]}, "structure_after_r2scan": {"lattice_angstrom": [[10.746, -0.314, -0.291], [-0.314, 11.095, -0.082], [-0.291, -0.082, 11.126]], "sites_fractional": [["Hf", 0.0364, 0.4145, 0.0024], ["Hf", 0.9998, 0.2156, 0.3906], ["O", 0.9852, 0.4261, 0.17], ["Sc", 0.7615, 0.0887, 0.6066], ["O", 0.2522, 0.8323, 0.0031], ["O", 0.1353, 0.7245, 0.7731], ["O", 0.7389, 0.0535, 0.9836], ["Sc", 0.9937, 0.8386, 0.7153], ["O", 0.6857, 0.7937, 0.3361], ["N", 0.4987, 0.8645, 0.1507], ["Hf", 0.6057, 0.7089, 0.1874], ["O", 0.9388, 0.3646, 0.4632], ["Sc", 0.8395, 0.8966, 0.9506], ["O", 0.1393, 0.9916, 0.7986], ["Sc", 0.2149, 0.127, 0.6837], ["Sc", 0.5415, 0.2325, 0.0303], ["Sc", 0.1649, 0.7978, 0.4108], ["Sc", 0.8389, 0.9151, 0.3741], ["O", 0.4951, 0.9626, 0.3929], ["O", 0.9417, 0.7718, 0.884], ["Hf", 0.5725, 0.0184, 0.841], ["O", 0.2672, 0.0705, 0.1129], ["Sc", 0.2544, 0.3607, 0.5362], ["O", 0.9929, 0.4633, 0.7889], ["O", 0.621, 0.1776, 0.5009], ["Sc", 0.9958, 0.3365, 0.6522], ["O", 0.3833, 0.2379, 0.594], ["O", 0.6565, 0.8485, 0.8528], ["O", 0.5683, 0.1276, 0.201], ["N", 0.4524, 0.6649, 0.2942], ["O", 0.241, 0.5887, 0.1533], ["Hf", 0.2996, 0.0051, 0.9283], ["O", 0.0613, 0.1391, 0.2349], ["Sc", 0.7806, 0.422, 0.2187], ["O", 0.851, 0.2163, 0.7198], ["Sc", 0.4754, 0.7406, 0.8809], ["Sc", 0.8743, 0.5902, 0.8193], ["Sc", 0.1915, 0.5484, 0.7496], ["O", 0.9301, 0.2538, 0.9669], ["O", 0.1283, 0.4659, 0.595], ["N", 0.5956, 0.2048, 0.8419], ["Sc", 0.2433, 0.2506, 0.2164], ["Sc", 0.55, 0.3455, 0.4826], ["N", 0.3811, 0.3916, 0.2057], ["O", 0.852, 0.2543, 0.2553], ["O", 0.7494, 0.4658, 0.8616], ["Sc", 0.4511, 0.2971, 0.7667], ["O", 0.8593, 0.1093, 0.4512], ["O", 0.3341, 0.1594, 0.8294], ["O", 0.1733, 0.3619, 0.3541], ["O", 0.3061, 0.0008, 0.599], ["O", 0.7576, 0.8098, 0.0951], ["Sc", 0.9866, 0.1152, 0.846], ["O", 0.1891, 0.3286, 0.0513], ["Sc", 0.5065, 0.7874, 0.4279], ["Sc", 0.6122, 0.5081, 0.9696], ["O", 0.8821, 0.5824, 0.2974], ["O", 0.8423, 0.7093, 0.6824], ["O", 0.7942, 0.9103, 0.5492], ["Sc", 0.6499, 0.9762, 0.1206], ["O", 0.578, 0.611, 0.8129], ["O", 0.104, 0.8384, 0.5743], ["Hf", 0.2773, 0.8317, 0.6718], ["O", 0.2628, 0.8762, 0.262], ["O", 0.7907, 0.0281, 0.2362], ["O", 0.8706, 0.9719, 0.7712], ["O", 0.4062, 0.4736, 0.4811], ["O", 0.6056, 0.9907, 0.6614], ["Hf", 0.3243, 0.5258, 0.3158], ["Sc", 0.4416, 0.0811, 0.5126], ["Sc", 0.8966, 0.1444, 0.1171], ["Sc", 0.8912, 0.6731, 0.143], ["O", 0.335, 0.7793, 0.511], ["O", 0.3543, 0.1499, 0.3488], ["O", 0.0391, 0.7839, 0.117], ["O", 0.9537, 0.5812, 0.9966], ["N", 0.4647, 0.6327, 0.0352], ["O", 0.0149, 0.8927, 0.3314], ["O", 0.4828, 0.0517, 0.9986], ["O", 0.5807, 0.4117, 0.6474], ["O", 0.0954, 0.2347, 0.7692], ["Sc", 0.099, 0.9521, 0.1753], ["Hf", 0.7031, 0.8188, 0.6729], ["Hf", 0.4833, 0.5608, 0.6573], ["Sc", 0.7035, 0.1783, 0.3344], ["O", 0.1663, 0.6198, 0.3758], ["O", 0.462, 0.3808, 0.9476], ["O", 0.696, 0.3355, 0.0557], ["O", 0.3413, 0.4414, 0.7157], ["N", 0.4034, 0.9066, 0.8167], ["O", 0.6603, 0.3589, 0.3434], ["Hf", 0.3404, 0.7498, 0.1451], ["Hf", 0.3327, 0.467, 0.0456], ["O", 0.9866, 0.0161, 0.0207], ["O", 0.1856, 0.5345, 0.9319], ["Hf", 0.4084, 0.019, 0.2367], ["Sc", 0.1012, 0.7109, 0.9623], ["Sc", 0.7641, 0.2916, 0.8671], ["Sc", 0.0274, 0.4945, 0.3577], ["O", 0.5766, 0.7105, 0.5818], ["O", 0.7093, 0.5712, 0.1229], ["O", 0.3573, 0.673, 0.7348], ["O", 0.117, 0.2121, 0.5406]]}, "run_times": ["r²SCAN and HSE06 on the channel's crystal in our DFT code (4 atoms): 11 s on 16 vCPUs (Intel Xeon).", "melt, quench and vibrations of the glass with PET-MAD, 6 runs (103 atoms): 2,882 to 3,126 s each on 4 vCPUs (AMD EPYC).", "r²SCAN relaxation of the glass in our DFT code, 6 runs (103 atoms): 151 to 494 s each on 16 vCPUs (AMD EPYC, Intel Xeon).", "levels of the glass in our DFT code, once with HSE06 and twice with dielectric-dependent PBE0, 6 runs (103 atoms): 310 to 1,137 s each on 16 vCPUs (AMD EPYC, Intel Xeon).", "melt and quench of the insulator on the channel with PET-MAD, 10 runs (287 atoms): 1,203 to 3,699 s each on 16 vCPUs (AMD EPYC).", "r²SCAN relaxation of the stack in our DFT code, 10 runs (377 atoms): 446 to 960 s each on 16 vCPUs (AMD EPYC, Intel Xeon)."]}